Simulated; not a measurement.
{"formula": "K2CuMnBr6", "space_group": "I4/m", "property": "magnetic ground state among collinear orders", "method": {"name": "r²SCAN+U+rVV10 (U = 1.7 eV on Mn)", "program": "dft", "known_error": "On oxides and halides with a U in our tests, it told rightly whether a magnet has a net moment or is an antiferromagnet in 158 of 184, missed measured ordered moments by 0.3 μB on average, and gave an order to 10 of 11 that really have none. Its competing phases and elements may have used any of our builds. Put on one zero, their energies agreed within 0.13 meV per atom in nine of ten, but about one magnetic run in fifty ended in another state."}, "notes": ["The moments are spins alone, and a site's is that within a sphere whose radius is about 0.4 of its atom's shortest bond.", "A label such as Br2 counts that element's sites, in the structure's order.", "r²SCAN binds monovalent Cu in halides too weakly against divalent Cu and the metal, by 0.3 to 0.5 eV for each Cu atom in our tests against measurement. So it makes the real CuCl, CuBr and CuI unstable, and halides with less Cu too stable."], "caution": "Some of these results are doubtful; see the notes after them.", "values": {"magnetic_order": "ferrimagnetic", "kind_of_order_is_decided_in_this_method": true, "net_moment_μB_per_formula_unit": 4.0, "magnetisation_T": 0.17, "site_moments_μB": {"Cu": -0.43, "Mn": 4.42, "Br2": -0.05}, "list_of_orders_from_another_structure_or_filling": [{"order": "parallel spins on Mn with Cu opposed", "energy_meV_per_magnetic_atom": 0}, {"order": "spins opposed in half of the Mn–Mn pairs at 7.20 Å, 2/3 at 7.30 Å and all at 7.45 Å", "energy_meV_per_magnetic_atom": 88}, {"order": "spins opposed in all of the Mn–Mn pairs at 7.20 Å, none at 7.30 Å and all at 7.45 Å (0.3 μB on Cu)", "energy_meV_per_magnetic_atom": 142}, {"order": "spins opposed in none of the Mn–Mn pairs at 7.20 Å, 2/3 at 7.30 Å and all at 7.45 Å (0.3 μB on Cu)", "energy_meV_per_magnetic_atom": 146}]}, "structure": {"cell": {"a": 7.042, "c": 11.212}, "sites": [["K", "4d", 0, 0.5, 0.25], ["Cu", "2a", 0, 0, 0], ["Mn", "2b", 0, 0, 0.5], ["Br", "4e", 0, 0, 0.2686], ["Br", "8h", 0.1774, 0.2983, 0]], "relaxed_in": "r²SCAN+U+rVV10 (U = 1.7 eV on Mn)", "starting_structure": "a calculated one from the Open Quantum Materials Database"}, "ground_state": {"method": "r²SCAN+U+rVV10", "program": "dft", "energy_above_hull_meV_per_atom": 26}, "notes_on_the_results": {"notes": ["By their coarse meshes of k-points, the list's energies can be several meV off.", "The runs in the list of orders had another structure, spin state or filling of the orbitals than the ground state, so their energies don't measure the coupling of its spins.", "The crystal's relaxation began in space group C2/m with 10 atoms in the primitive cell, and ended within 0.03 Å of the higher symmetry of space group I4/m.", "The pairs that Br bridges at over 140° are Cu–Br–Mn at 4.98 Å (153°) and 5.61 Å (180°), all opposed.", "This is the lowest state found from nine collinear starts. The list's distances and energies, per Mn, are from rougher runs with fewer k-points, on the structure to which parallel spins first relaxed. With the two compared states relaxed and with the full k-points, the best other state whose large spins aren't parallel lies 5.4 meV per Mn higher. The gap depends on the magnetic order: on the k-points of the final runs in r²SCAN+U+rVV10, an order with opposed spins at +5.4 meV per Mn has a gap about 0.3 eV wider than the given order's. The list leaves out further states, from +150 up.", "Parallel spins gain 107 meV per Mn by a distortion that changes the crystal's symmetry, to which an opposed order led, and the comparison allows for that.", "The electrons with a U may settle in several states, and this is the lowest that a search found in this cell.", "The crystal has moments on Cu, which has no U, and in our tests on such compounds so narrow a gap in r²SCAN+U+rVV10 was typically a seventh of HSE06's."]}}